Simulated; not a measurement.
{"formula": "BiIn3S4", "space_group": "Cc", "property": "point defect", "of": {"defect": "Sn on In's site", "site": ["In", "4a", 0.0297, 0.3911, 0.7802]}, "method": {"name": "r²SCAN+rVV10 supercell at one k-point, searched from several starting structures in PBEsol, corrected for its size, and set against HSE06's band edges", "program": "VASP 6.6.1, with our DFT code for the band edges and the permittivity, and pydefect 0.10.1 for the correction", "known_error": "Twenty donors' levels were 0.15 eV from measured ones on average, but the seven deeper than 0.1 eV were 0.4 off and the worst 1.4; formation energies were 0.5 eV off for Schottky and Frenkel pairs, nearly all in halides, and a like calculation of neutral oxygen vacancies was 0.8 eV off."}, "notes": ["Charges from +1 to −1 were calculated, in a supercell of 48 atoms whose images lie 10.4 Å apart. There, at one mean-value k-point, away from Γ, VASP relaxed 13 defect structures with PBEsol, and then, with r²SCAN+rVV10, the best at each charge that the defect held. A relaxation stops, often at its first step in the second functional, once it is predicted to gain under 4 meV more in the first or 8 meV in the second, and that gain is counted. One that runs out of steps may have up to 50 meV left. The size correction (after Kumagai and Oba) uses a static permittivity of 15 to 21 by axis. Of three sites it is on the one that is lowest at a charge of +1, by 0.16 and 0.53 eV in PBEsol. Its other charges were started only there, and on another site its levels may differ.", "Only the nearest neighbours are listed, so longer bonds may be left out.", "The remaining notes are on the crystal's structure and ground state.", "With spin–orbit coupling a gap in r²SCAN+rVV10 is usually too narrow, so it needn't be nearer the real one than the gap without."], "caution": "Some of these results are doubtful; see the notes after them.", "values": {"host_band_gap_eV": 1.2, "stable_charges": [1, 0], "transition_levels": [{"charges": "+1/0", "above_valence_band_eV": 1.19, "below_conduction_band_eV": 0.01, "kind": "shallow donor"}], "formation_energy_with_fermi_level_at_valence_band_top_eV": {"+1": -0.82, "0": 0.37}, "formation_energy_with_fermi_level_in_mid_gap_eV": -0.22, "growth_for_these_energies": {"favours_the_defect": "most", "chemical_potentials_from_elements_at_0_K_eV": {"Sn": -0.13, "In": -0.43}, "in_equilibrium_with": ["the phases into which the crystal would decompose, in its place", "elemental Bi", "solid In₂S₃ from the Materials Project", "solid BiInS (structure by analogy)", "solid In₄SnS₄ from the Materials Project"]}}, "structure": {"cell": {"a": 13.401, "b": 7.148, "c": 8.696, "beta": 102.54}, "sites": [["Bi", "4a", 0, 0.0901, 0], ["In", "4a", 0.0297, 0.3911, 0.7802], ["In", "4a", 0.278, 0.0822, 0.6333], ["In", "4a", 0.3022, 0.3843, 0.287], ["S", "4a", 0.1734, 0.3974, 0.6315], ["S", "4a", 0.1995, 0.0974, 0.3321], ["S", "4a", 0.3701, 0.2204, 0.0705], ["S", "4a", 0.453, 0.2276, 0.7365]], "relaxed_in": "r²SCAN+rVV10", "starting_structure": "a calculated one from the Alexandria database"}, "ground_state": {"method": "r²SCAN+rVV10", "program": "our DFT code", "energy_above_hull_meV_per_atom": 118, "magnetic_order": "none"}, "notes_on_the_results": {"notes": ["Aligned by the mean electrostatic potential, HSE06's valence-band top lies 0.22 eV below r²SCAN+rVV10's, and its conduction-band bottom 0.09 eV above r²SCAN+rVV10's, whose gap is 0.89 eV with the supercell's settings. These values leave out spin–orbit coupling, which narrows the ground state's gap by 0.13 eV. Unless it is said below, a deep level stays put while those edges move, so its depth changes by that edge's shift.", "The level (+1/0) is shallow: no deeper state of its electron was found by a search that began in PBEsol, and a hydrogen-like model with a calculated band mass of 0.25 free-electron masses binds it by roughly 0.011 eV.", "At a charge of +1, it has 3 S at 2.55 to 2.63 Å, where In had 3 S at 2.54 to 2.62 Å and 1 Bi at 2.96 Å (of which 1 Bi is now 3.33 Å away).", "These energies put the crystal 118 meV per atom above its competing phases of other formulas, so it is taken as level with them, which narrows the chemical potentials' range or fixes them.", "At a charge of −1 the extra electrons spread widely from each of the search's usual starting structures that settled in PBEsol, whose conduction band lies too low. So four distorted starting structures were relaxed again at a k-point where that band lies 0.29 eV higher. None gave a settled structure with those electrons localised in the gap. A DX centre isn't ruled out.", "With the Fermi level at the valence-band top, the formation energy is 2.10 eV at a charge of −1. By these runs that charge is never stable, and in a larger cell the defect may not keep it.", "With the Fermi level less than 0.82 eV above the valence-band top its energy is below zero, so it would form until it had pushed the Fermi level back. No growth is in equilibrium with so unstable a crystal. Its own atoms' chemical potentials are on average 0.12 eV higher than those that are used, and one element's may be many times that, which would shift the formation energies, but not the levels.", "The remaining notes are on the crystal's structure and ground state.", "Spin–orbit coupling narrows the gap in r²SCAN+rVV10 little, if at all. In our tests on such compounds of Pb, Bi or Po, that gap was typically 20 to 30% narrower than HSE06's, which may itself be too wide."]}, "run_times": {"this_property": ["Our DFT code, r²SCAN single point, 2 runs (16 atoms): 21 s (30 k-points) and 37 s (120 k-points) on 4 vCPUs (Intel Xeon).", "Our DFT code, r²SCAN single point with band energies, 3 runs (16 atoms): from 15 s (48 k-points, bands at 4 k-points) to 47 s (72 k-points, bands at 22 k-points) on 4 vCPUs, summing to 1.8 min.", "Our DFT code, HSE06 single point with band energies (16 atoms, 36 k-points, bands at 1 k-point): 1.9 min on 16 vCPUs (AMD EPYC).", "Our DFT code, r²SCAN DFPT Γ-point phonons, permittivity and Born charges with their ground state (16 atoms, 72 k-points, 180-point k-mesh for the density and further k-points of its own for the field's response): 5.4 min on 16 vCPUs (Intel Xeon).", "pydefect, finite-size charge corrections, 12 runs: 2 s each on 4 vCPUs, summing to 24 s.", "Its runs, timed or not, include those on the perfect crystal, and any on an element, but not those behind its hull of competing phases."]}}